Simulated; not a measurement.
{"formula": "Ag2GaGeSe4", "space_group": "I-4", "property": "electric field gradients and quadrupole couplings", "method": {"name": "r²SCAN+rVV10", "program": "dft", "known_error": "In our tests on 74 crystals, 83 quadrupole couplings of various elements lay typically 10% from the measured ones, and within 25% four times in five, though small ones can be far off."}, "notes": ["The gradients are for atoms at rest. Vzz is the tensor's principal value of largest size. A coupling is the size of eQVzz/h, for the isotope's tabulated quadrupole moment Q (Stone, IAEA, INDC(NDS)-0833, 2021). A site's number counts its element's sites in the structure's order."], "caution": "Some of these results are doubtful; see the notes after them.", "values": {"sites": {"Ag1": {"Vzz_1e21_V_per_m2": 3.81, "asymmetry": 0.0}, "Ag2": {"Vzz_1e21_V_per_m2": 2.34, "asymmetry": 0.0}, "Ga": {"Vzz_1e21_V_per_m2": 0.37, "asymmetry": 0.0, "Vzz_axis": "along c", "isotope": "69Ga", "quadrupole_coupling_size_MHz": 1.52, "highest_NQR_line_MHz": 0.759}, "Ge": {"Vzz_1e21_V_per_m2": -0.45, "asymmetry": 0.0, "isotope": "73Ge", "quadrupole_coupling_size_MHz": 2.13, "highest_NQR_line_MHz": 0.354}, "Se": {"Vzz_1e21_V_per_m2": -19.3, "asymmetry": 0.88}}}, "structure": {"cell": {"a": 6.006, "c": 11.336}, "sites": [["Ag", "2a", 0, 0, 0], ["Ag", "2c", 0, 0.5, 0.25], ["Ga", "2b", 0, 0, 0.5], ["Ge", "2d", 0, 0.5, 0.75], ["Se", "8g", 0.2286, 0.2404, 0.6217]], "relaxed_in": "r²SCAN+rVV10", "starting_structure": "a calculated one from the Alexandria database"}, "ground_state": {"method": "r²SCAN+rVV10", "program": "dft", "energy_above_hull_meV_per_atom": 104, "magnetic_order": "none"}, "notes_on_the_results": {"notes": ["By Löwdin's projections, Ga's p orbital along the axis of Vzz holds 0.57 electrons, and the two across it 0.58 each on average. These counts move charge from anions to cations, so they compare only between sites with like neighbours, and to about 0.03 electron. In our tests an imbalance of under 0.2 electron followed the gradient poorly.", "At Ag1, Ag2, Ge and Se, a coarser mesh of k-points may change the gradient by up to a quarter, or by 0.04 × 10²¹ V/m² where it is small.", "Where the asymmetry is near 1, Vzz's sign and axis say little."]}, "run_times": {"this_property": ["r²SCAN+rVV10 single point with electric field gradients, 2 runs (8 atoms): 21 s (972 k-points) and 40 s (2,000 k-points) on 16 vCPUs (AMD EPYC).", "r²SCAN+rVV10 single point (8 atoms, 432 k-points): 56 s on 4 vCPUs (AMD EPYC).", "Together these used 20 vCPU-minutes."]}}